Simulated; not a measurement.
{"formula": "SrZn11", "space_group": "I4_1/amd", "property": "surface energy and work function", "of": {"face": "(2 1 0)", "terminations": ["Zn, with Zn at 0.19 Å and 3 Zn at 0.99 Å beneath it as cut", "Zn, with 3 Zn at 0.80 Å beneath it as cut"]}, "method": {"name": "r²SCAN on a slab", "program": "dft", "known_error": "In our r²SCAN tests, work functions were 0.2 eV too low on average and up to 0.7 (37 faces of 16 crystals), and five elements' mean surface energies within 21% of measurement; compounds' are untested."}, "notes": ["The surface stress is rough: in our test on one face of a metal, it went from 0.8 to 1.9 N/m with the mesh and the thickness.", "The cut parts a slightly buckled plane of atoms, and a face that ends in the whole plane can have very different values.", "The cut breaks 38.5 Zn–Zn (2.57 to 2.91 Å) and 18.6 Sr–Zn (3.29 to 3.68 Å) bonds per nm², for the two new faces together.", "The slab's two sides differ, so its energy and stress are their means, and any pair of numbers is in the order of the terminations.", "The slab is bare and stoichiometric. A learned potential (PET-OMat) chose its cut and starting positions, from which r²SCAN relaxed it, with its middle held. A reconstruction may have been missed, and no other thickness was tried."], "caution": "Some of these results are doubtful; see the notes after them.", "structure": {"origin_choice": 2, "cell": {"a": 10.594, "c": 6.801}, "sites": [["Sr", "4a", 0, 0.75, 0.125], ["Zn", "4b", 0, 0.25, 0.375], ["Zn", "8d", 0, 0, 0.5], ["Zn", "32i", 0.1231, 0.0431, 0.1817]], "relaxed_in": "r²SCAN", "starting_structure": "a measured one from the Crystallography Open Database", "slab": {"atoms": 120, "thickness_A": 11.8, "surface_cell": {"a": 6.8, "b": 23.69, "gamma": 90.0}}}, "values": {"mean_surface_energy_J_per_m2": 1.04, "work_function_eV": [3.96, 3.71], "mean_tensile_surface_stress_averaged_over_directions_N_per_m": 0.9, "outer_atoms_move_out_from_slab_middle_A": [{"Zn": -0.26}, {"Zn": -0.33}]}, "ground_state": {"method": "r²SCAN", "program": "dft", "energy_above_hull_meV_per_atom": 16, "magnetic_order": "none"}, "notes_on_the_results": {"notes": ["Relaxing forms new Zn–Zn bonds of 2.73 Å in place of severed ones.", "It moves Zn atoms by up to 1.2 Å, so the values are of a face that has rearranged, and may no longer end as it was cut.", "Another cut of this face gives 1.03 J/m²."]}, "run_times": {"this_property": ["The learned potential PET-OMat, first guess at the structure, which DFT may not use (24 atoms): 10 s on 4 vCPUs (Intel Xeon).", "The learned potential PET-OMat, screening and relaxations of candidate slabs, 4 runs: from 1.9 min (at most 112 atoms, 1 face) to 4.5 min (at most 112 atoms, 9 faces) on 16 vCPUs (AMD EPYC), summing to 12 min.", "r²SCAN relaxation in a fixed cell, 7 runs (cell with vacuum): from 63 s (48 atoms, 30 k-points, 4 steps) to 9.4 min (120 atoms, 12 k-points, 7 steps) on 16 vCPUs (AMD EPYC), summing to 25 min.", "r²SCAN single point, 12 runs: from 58 s (24 atoms, 588 k-points) to 5.9 min (120 atoms, 24 k-points, cell with vacuum) on 16 vCPUs (AMD EPYC), summing to 34 min.", "Together these used 19 vCPU-hours.", "These runs were for 7 cuts of its faces together."]}}